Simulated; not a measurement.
{"formula": "Ti3Ni2Au", "space_group": "P-3m1", "property": "magnetic ground state among collinear orders", "method": {"name": "r²SCAN", "program": "dft", "known_error": "On metals with no moment on V to Ni or in an f shell in our tests, it told rightly whether a magnet has a net moment or is an antiferromagnet in 4 of 7, gave moments to 7 of 18 that have no magnetic order, and made weak magnets' moments several times too large. Its competing phases and elements may have used any of our builds. Put on one zero, their energies agreed within 0.13 meV per atom in nine of ten, but about one magnetic run in fifty ended in another state."}, "notes": ["The moments are spins alone, and a site's is that within a sphere whose radius is about 0.4 of its atom's shortest bond.", "A label such as Ti1 counts that element's sites, in the structure's order.", "The values with spin–orbit coupling rest on a further run, with no atom moved and the spins started along c. All the others leave it out.", "r²SCAN can give a metal moments that are too large, or that the real one lacks, and can choose the wrong order."], "caution": "Some of these results are doubtful; see the notes after them.", "values": {"magnetic_order": "antiferromagnetic", "kind_of_order_is_decided_in_this_method": true, "net_moment_μB_per_formula_unit": 0.0, "site_moments_μB": {"Ti1": [0.97, -0.97], "Ti2": [0.39, -0.39], "Ni": [0.05, -0.05]}, "with_spin_orbit": {"sizes_of_spin_moments_μB": {"Ti": {"from": 0.38, "to": 0.97}}}, "without_it_on_the_same_k_points": {"sizes_of_spin_moments_μB": {"Ti": {"from": 0.38, "to": 0.97}}}, "list_of_orders": [{"order": "the ground state's order (spins opposed in all of the Ti2–Ti2 pairs at 3.77 Å)", "energy_meV_per_magnetic_atom": -29}, {"order": "parallel spins", "energy_meV_per_magnetic_atom": 0}, {"order": "spins opposed in 2/3 of the Ti1–Ti1 pairs at 4.28 Å and 2/3 at 7.41 Å (1.0 μB on only 1/3 of the Ti)", "energy_meV_per_magnetic_atom": 30}]}, "structure": {"cell": {"a": 4.281, "c": 5.414}, "sites": [["Ti", "1a", 0, 0, 0], ["Ti", "2d", "1/3", "2/3", 0.2365], ["Ni", "2d", "1/3", "2/3", 0.7399], ["Au", "1b", 0, 0, 0.5]], "relaxed_in": "r²SCAN", "starting_structure": "a calculated one from the Alexandria database"}, "ground_state": {"method": "r²SCAN", "program": "dft", "energy_above_hull_meV_per_atom": 48}, "notes_on_the_results": {"notes": ["By their coarse meshes of k-points, the list's energies can be several meV off.", "Spins are parallel out to 4.28 Å, and opposed in all of the Ti1–Ti1 pairs at 5.41 Å and in all at 6.90 Å. That leaves out the Ti atoms with smaller moments. The spins form alternating (001) layers, 5.4 Å apart.", "This is the lowest state found from eight collinear starts. The list's distances and energies, per magnetic atom, are from rougher runs with fewer k-points, on the structure relaxed from parallel spins. With the two compared states relaxed and with the full k-points, this state lies 25 meV per magnetic atom below parallel spins. The list leaves out further states, from +34 up. The atoms that count as magnetic here are 1/3 of the Ti."]}}